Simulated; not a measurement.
{"material": "amorphous SiO₂/largely crystalline HfO₂ with an oxide layer of 50% La and 50% Sc", "family": "dipole layers between amorphous silica and largely crystalline hafnia", "design": {"dopant": "La", "codopant": "Sc", "share": 50}, "added_cations_1e14_per_cm2": {"La": 3.63, "Sc": 3.63}, "method": "Learned potentials made this structure. NEP89 quenched the two films, and PET-MAD relaxed them, and then, with every mass set to 25 u, melted the middle of the stack at 5000 K, held it at 3200 K for 4.5 ps, cooled it to 1400 K in 9 ps and then to 100 K, and relaxed it. r²SCAN at 500 eV (PAW, Γ point, dipole correction) then relaxed it for up to 12 steps, towards 0.12 eV/Å. Atoms tagged 0 stayed where the potentials put them, and those tagged 2 moved as one body. The undoped stacks' and crystalline oxides' values were calculated beforehand in the DFT code, with the same PAW files. A threshold shift is the vacuum step of a blank, which is the same stack with a layer of HfO₂, less this stack's.", "check_against_measurements": "This method missed its check: for six elements, differences between mean shifts were 0.32 V off, where 0.25 was allowed and predicting no change gives 0.44. That supports a large change's direction, and not its size. The other quantities are unchecked. Measured with Sc alone, in other stacks: −0.05 V for a whole film of its oxide, with fixed charge taken out (Adachi et al., ECS Transactions 11(4), 157, 2007).", "limits": "There is no silicon channel, gate metal or fixed charge, and the layer was put at the interface by hand. The potentials have no explicit long-range electrostatics. PET-MAD's energies favour large dipoles more than r²SCAN's do, so it probably exaggerates differences between layers. The slab's free faces can set its gap. The melt's height is fixed by an assumed volume for each oxide, which the added thickness mostly repeats.", "note": "This is one small glass. Its step scatters from glass to glass by 0.6 to 1.2 V, depending on the layer, so only the mean of many is a prediction. A state's shares are as the DFT code divides it among the atoms, and another division would give other shares.", "zero_of_the_shifts": "The blank only adds HfO₂ to HfO₂, which should shift nothing, yet its vacuum step lies 0.26 ± 0.05 V from that of the stack with no layer, for an unknown cause. So the zero of these shifts is unsure by about that much, and those from the blank were mostly more negative than the measured ones.", "threshold_shift_of_all_cells_V": {"mean": -0.437, "standard_error": 0.065, "cells": 128, "mean_from_the_stack_with_no_layer": -0.172}, "r2SCAN": {"vacuum_step_hafnia_less_silica_eV": -1.814, "slab_gap_eV": 3.882, "highest_filled_state_shares": {"Si": 0.01, "O": 0.93, "Hf": 0.03, "La": 0.02, "Sc": 0.0}, "lowest_empty_state_shares": {"Si": 0.0, "O": 0.37, "Hf": 0.34, "La": 0.19, "Sc": 0.1}, "threshold_shift_V": 0.962, "largest_force_left_eV_per_angstrom": 0.457, "dopants": {"La": {"effective_coordination_number": 4.58, "oxygen_bond_angstrom": 2.38, "share_of_its_oxygens_on_Si": 0.39, "share_of_its_oxygens_on_Hf": 0.61}, "Sc": {"effective_coordination_number": 5.49, "oxygen_bond_angstrom": 2.122, "share_of_its_oxygens_on_Si": 0.29, "share_of_its_oxygens_on_Hf": 0.65}}, "Si_O_Si_bridges": 43, "oxygens_on_one_Si": 10, "O_O_bonds": 0}, "structure_from_the_learned_potentials": {"cell_angstrom": [10.5, 10.5, 29.0], "elements": "Si O Si O O O O O O Si O O O O Si Si O Si O Si O O O O Si O Si Si O O Si O O Si Si Si O O O Si O Si O O O Si Si Si Si O O O O O O O O O O O Si Si O O Si O O Si O O O O O O O Hf Hf O O Hf O O O Hf O O Hf O Hf O O Hf O Hf O O Hf Hf O O Hf O O Hf O O O O Hf Hf Hf O O O O O Hf O Hf O O O O O O O O Hf Hf O O O Hf Hf Hf O O O O O O Hf Hf O La O La O La O Sc Sc La Sc O O O O O O O Sc O O", "tags": "00010100001101010001111001111001111101100101001000011001000111011110001111212111112121212121211111221211212122221112212222211211122122121222122211111111111111111111", "positions_angstrom": [[9.522, 5.212, 6.438], [1.116, 10.161, 7.648], [8.882, 2.516, 6.431], [2.643, 9.168, 12.091], [2.77, 6.05, 5.605], [3.821, 0.456, 13.496], [8.828, 3.955, 5.654], [6.67, 3.954, 9.004], [2.35, 8.626, 5.723], [1.227, 9.735, 6.058], [0.457, 4.655, 12.012], [9.167, 1.707, 13.302], [7.623, 1.512, 6.164], [4.122, 8.167, 10.136], [9.323, 7.994, 6.377], [3.498, 4.488, 9.143], [2.025, 3.406, 5.343], [4.542, 7.228, 8.888], [2.175, 1.933, 7.393], [3.306, 9.417, 13.536], [8.769, 1.013, 10.697], [0.631, 1.752, 9.514], [4.469, 8.309, 14.022], [5.944, 7.46, 8.069], [6.15, 8.318, 6.69], [6.498, 9.888, 13.148], [9.598, 5.322, 11.319], [10.389, 7.886, 9.479], [2.563, 0.484, 9.875], [8.635, 5.38, 7.805], [1.447, 2.0, 5.936], [7.167, 9.505, 10.502], [6.046, 2.202, 10.994], [7.27, 6.286, 13.177], [9.454, 0.64, 12.152], [1.487, 1.314, 10.86], [1.71, 0.561, 5.215], [4.235, 3.099, 9.449], [2.296, 4.635, 10.213], [3.375, 7.465, 6.173], [9.518, 6.581, 5.595], [7.415, 9.129, 12.076], [7.717, 8.217, 6.27], [2.836, 6.672, 11.892], [3.365, 7.484, 7.799], [2.111, 4.739, 6.319], [2.71, 7.982, 10.97], [8.258, 4.146, 8.78], [6.875, 0.624, 7.33], [3.033, 4.495, 7.614], [9.944, 7.774, 7.883], [7.156, 7.541, 12.144], [0.578, 0.546, 11.924], [5.924, 9.937, 6.782], [8.842, 2.826, 8.029], [9.724, 9.294, 9.865], [4.935, 7.755, 5.718], [0.576, 4.932, 6.817], [10.242, 9.147, 5.689], [1.467, 7.987, 9.902], [8.416, 10.235, 9.752], [5.799, 2.652, 9.478], [5.98, 1.523, 8.322], [9.847, 6.684, 10.451], [2.001, 4.195, 11.751], [8.962, 4.296, 10.239], [4.687, 3.121, 15.276], [1.67, 0.915, 8.546], [10.326, 1.927, 6.059], [8.086, 10.448, 8.175], [2.207, 2.532, 11.667], [4.527, 5.703, 9.391], [8.435, 3.606, 19.499], [4.834, 1.088, 20.111], [1.308, 4.651, 23.78], [1.194, 10.2, 18.683], [8.314, 6.096, 22.25], [6.902, 9.366, 18.845], [6.175, 6.577, 17.931], [10.128, 7.498, 19.611], [10.299, 1.14, 18.076], [1.372, 1.099, 20.162], [6.557, 2.26, 21.774], [9.966, 2.388, 19.688], [1.302, 2.207, 23.717], [7.891, 4.006, 15.474], [3.057, 3.503, 23.356], [1.335, 6.266, 20.059], [6.558, 3.51, 23.361], [10.186, 6.253, 18.03], [4.812, 9.901, 23.777], [3.104, 2.452, 19.551], [10.055, 7.503, 21.759], [2.943, 7.631, 19.62], [4.599, 8.799, 19.747], [1.3, 8.815, 20.112], [8.365, 0.07, 17.811], [5.049, 10.28, 18.536], [6.562, 10.23, 21.964], [8.314, 9.908, 23.775], [6.654, 2.623, 19.606], [3.062, 4.974, 21.965], [9.836, 9.167, 18.477], [6.402, 7.581, 19.643], [10.058, 10.229, 21.953], [5.909, 0.863, 15.315], [3.056, 2.253, 21.769], [0.964, 4.594, 16.264], [4.812, 0.844, 22.255], [10.062, 8.757, 23.343], [1.309, 0.841, 22.242], [10.05, 2.257, 21.763], [3.063, 6.352, 17.994], [7.849, 9.379, 16.288], [8.263, 6.792, 20.03], [8.31, 2.215, 23.726], [4.812, 6.092, 22.253], [6.365, 3.862, 17.797], [3.063, 8.755, 23.347], [6.572, 7.508, 21.768], [3.065, 7.501, 21.764], [3.064, 10.226, 21.956], [4.806, 4.653, 23.785], [2.416, 8.808, 17.829], [1.85, 2.406, 15.034], [1.311, 7.46, 23.712], [3.179, 3.747, 17.795], [1.408, 5.09, 18.114], [6.303, 9.434, 15.08], [8.321, 7.464, 23.725], [6.561, 4.98, 21.971], [4.825, 9.295, 16.638], [8.309, 0.848, 22.248], [1.311, 6.087, 22.246], [6.626, 2.612, 16.202], [4.804, 2.21, 23.73], [8.3, 1.075, 20.0], [4.817, 7.461, 23.723], [8.311, 4.658, 23.781], [10.06, 4.974, 21.961], [6.426, 1.288, 18.013], [6.567, 8.758, 23.353], [10.057, 3.504, 23.352], [1.312, 9.901, 23.767], [4.83, 2.438, 12.807], [1.172, 3.536, 19.402], [8.018, 5.921, 16.712], [3.104, 0.859, 18.211], [9.976, 2.759, 15.075], [8.63, 5.51, 12.626], [3.318, 7.932, 16.144], [4.771, 5.036, 18.416], [3.369, 1.013, 15.77], [4.122, 6.244, 13.334], [8.932, 9.618, 12.491], [3.429, 6.112, 15.234], [5.918, 5.381, 13.045], [4.812, 3.582, 19.848], [4.743, 6.31, 20.118], [3.045, 4.373, 13.035], [2.39, 9.319, 14.914], [2.812, 4.157, 15.401], [7.364, 6.932, 14.689], [8.402, 1.599, 16.431]]}, "structure_after_r2SCAN": {"cell_angstrom": [10.5, 10.5, 29.0], "elements": "Si O Si O O O O O O Si O O O O Si Si O Si O Si O O O O Si O Si Si O O Si O O Si Si Si O O O Si O Si O O O Si Si Si Si O O O O O O O O O O O Si Si O O Si O O Si O O O O O O O Hf Hf O O Hf O O O Hf O O Hf O Hf O O Hf O Hf O O Hf Hf O O Hf O O Hf O O O O Hf Hf Hf O O O O O Hf O Hf O O O O O O O O Hf Hf O O O Hf Hf Hf O O O O O O Hf Hf O La O La O La O Sc Sc La Sc O O O O O O O Sc O O", "tags": "00010100001101010001111001111001111101100101001000011001000111011110001111212111112121212121211111221211212122221112212222211211122122121222122211111111111111111111", "positions_angstrom": [[9.522, 5.212, 6.438], [1.116, 10.161, 7.648], [8.882, 2.516, 6.431], [2.435, 9.253, 11.844], [2.77, 6.05, 5.605], [3.561, 0.405, 13.489], [8.828, 3.955, 5.654], [6.67, 3.954, 9.004], [2.35, 8.626, 5.723], [1.227, 9.735, 6.058], [0.317, 4.748, 11.999], [8.96, 1.722, 13.262], [7.623, 1.512, 6.164], [4.099, 8.201, 10.1], [9.323, 7.994, 6.377], [3.461, 4.499, 9.152], [2.025, 3.406, 5.343], [4.542, 7.228, 8.888], [2.175, 1.933, 7.393], [2.932, 9.397, 13.35], [8.682, 1.004, 10.674], [0.525, 1.695, 9.456], [4.115, 8.405, 13.954], [5.944, 7.46, 8.069], [6.15, 8.318, 6.69], [6.084, 9.793, 12.728], [9.467, 5.376, 11.3], [10.339, 7.889, 9.466], [2.517, 0.561, 9.917], [8.635, 5.38, 7.805], [1.447, 2.0, 5.936], [7.148, 9.434, 10.334], [6.057, 2.158, 10.952], [7.057, 6.286, 13.021], [9.277, 0.631, 12.161], [1.311, 1.306, 10.842], [1.71, 0.561, 5.215], [4.229, 3.126, 9.514], [2.212, 4.635, 10.174], [3.375, 7.465, 6.173], [9.518, 6.581, 5.595], [7.244, 9.056, 11.91], [7.717, 8.217, 6.27], [2.723, 6.757, 11.835], [3.365, 7.484, 7.799], [2.111, 4.739, 6.319], [2.641, 7.997, 10.835], [8.258, 4.146, 8.78], [6.875, 0.624, 7.33], [3.033, 4.495, 7.614], [9.944, 7.774, 7.883], [7.075, 7.457, 11.893], [0.425, 0.542, 11.944], [5.924, 9.937, 6.782], [8.842, 2.826, 8.029], [9.758, 9.325, 9.876], [4.935, 7.755, 5.718], [0.576, 4.932, 6.817], [10.242, 9.147, 5.689], [1.434, 7.905, 9.758], [8.418, 10.218, 9.724], [5.804, 2.656, 9.462], [5.98, 1.523, 8.322], [9.731, 6.746, 10.474], [1.822, 4.231, 11.699], [8.94, 4.299, 10.231], [3.649, 3.05, 15.281], [1.67, 0.915, 8.546], [10.326, 1.927, 6.059], [8.086, 10.448, 8.175], [1.975, 2.567, 11.645], [4.489, 5.712, 9.42], [7.477, 4.204, 19.011], [3.825, 1.716, 19.657], [0.328, 5.264, 23.313], [0.321, 10.812, 18.264], [7.334, 6.71, 21.783], [5.914, 10.001, 18.406], [5.004, 7.362, 17.376], [9.178, 8.087, 19.151], [9.436, 1.702, 17.656], [0.426, 1.688, 19.72], [5.577, 2.874, 21.307], [9.003, 2.982, 19.209], [0.322, 2.821, 23.251], [6.924, 4.482, 15.144], [2.077, 4.117, 22.89], [0.389, 6.875, 19.612], [5.578, 4.124, 22.894], [9.238, 6.819, 17.606], [3.832, 10.515, 23.31], [2.152, 3.09, 19.113], [9.075, 8.116, 21.292], [2.033, 8.259, 19.196], [3.687, 9.439, 19.41], [0.365, 9.395, 19.635], [7.448, 0.628, 17.44], [3.973, 10.882, 18.072], [5.582, 10.844, 21.497], [7.334, 10.522, 23.308], [5.661, 3.235, 19.146], [2.082, 5.588, 21.498], [8.951, 9.743, 18.02], [5.414, 8.236, 19.168], [9.078, 10.843, 21.486], [5.728, 1.702, 14.309], [2.076, 2.867, 21.302], [0.136, 5.148, 15.835], [3.832, 1.458, 21.788], [9.082, 9.37, 22.876], [0.329, 1.455, 21.775], [9.07, 2.87, 21.296], [2.064, 7.018, 17.54], [6.971, 10.024, 15.864], [7.273, 7.405, 19.493], [7.33, 2.828, 23.259], [3.832, 6.706, 21.786], [5.414, 4.528, 17.398], [2.083, 9.369, 22.88], [5.592, 8.122, 21.301], [2.085, 8.115, 21.297], [2.084, 10.84, 21.489], [3.826, 5.267, 23.318], [1.868, 9.584, 17.492], [0.865, 2.876, 14.693], [0.331, 8.073, 23.245], [2.217, 4.409, 17.442], [0.46, 5.691, 17.671], [5.545, 10.246, 14.566], [7.341, 8.078, 23.258], [5.581, 5.594, 21.504], [4.074, 10.139, 16.126], [7.329, 1.462, 21.781], [0.331, 6.701, 21.779], [5.701, 3.1, 15.852], [3.824, 2.824, 23.264], [7.346, 1.674, 19.549], [3.837, 8.074, 23.256], [7.331, 5.272, 23.315], [9.08, 5.588, 21.494], [5.393, 1.883, 17.591], [5.587, 9.372, 22.886], [9.077, 4.118, 22.886], [0.332, 10.515, 23.3], [4.588, 2.507, 12.524], [0.19, 4.138, 18.965], [7.079, 6.327, 16.546], [2.116, 1.585, 17.71], [9.059, 3.424, 14.701], [8.442, 5.418, 12.596], [2.974, 8.188, 15.936], [3.803, 5.66, 17.928], [2.029, 1.148, 15.259], [3.925, 6.293, 13.312], [8.68, 9.634, 12.49], [3.204, 6.22, 15.223], [5.671, 5.434, 12.844], [3.855, 4.216, 19.414], [3.771, 6.92, 19.651], [2.825, 4.472, 12.966], [1.822, 9.224, 14.543], [2.082, 4.42, 15.216], [7.152, 7.04, 14.44], [7.507, 2.244, 16.252]]}, "run_times": ["melt and quench of 2 cells with the learned potential PET-MAD, 64 runs (164 atoms): 2,180 to 5,998 s each on 4 vCPUs (AMD EPYC, Intel Xeon).", "r²SCAN relaxation, 128 runs (164 atoms): 141 to 934 s each on 16 vCPUs (AMD EPYC, Intel Xeon).", "HSE06 single point, 4 runs (164 atoms): 595 to 769 s each on 16 vCPUs (AMD EPYC, Intel Xeon)."]}